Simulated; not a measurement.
{"formula": "Sc2MgRh4Ga", "space_group": "P4/mmm", "property": "plasma frequency and Fermi velocity", "method": {"name": "r²SCAN", "program": "The DFT code and BoltzTraP2 26.3.1", "known_error": "In our tests on 28 metals, its plasma frequencies missed the measured ones by 13% in the median and were mostly too high, most of all in the magnets Fe and FeSn, at 1.7 and 2.6 times the measured."}, "notes": ["BoltzTraP2 interpolated the bands from 168 irreducible k-points. The sums over the Fermi surface are at 300 K, without spin–orbit coupling. The plasma frequency is Drude's, unscreened. All electrons are taken to have one mean free path λ, which isn't calculated. Correlations that make electrons heavier are left out."], "values": {"plasma_frequency_eV": 4.47, "rms_fermi_velocity_1e5_m_per_s": 6.16, "resistivity_times_mean_free_path_1e-16_ohm_m2": 16.0, "lowest_plasma_frequency_eV": 4.47, "highest_plasma_frequency_eV": 4.48, "resistivity_times_mean_free_path_along_best_axis_1e-16_ohm_m2": 16.0, "resistivity_times_mean_free_path_along_worst_axis_1e-16_ohm_m2": 16.0}, "structure": {"cell": {"a": 4.411, "c": 6.244}, "sites": [["Sc", "1a", 0, 0, 0], ["Sc", "1d", 0.5, 0.5, 0.5], ["Mg", "1b", 0, 0, 0.5], ["Rh", "4i", 0, 0.5, 0.244], ["Ga", "1c", 0.5, 0.5, 0]], "relaxed_in": "r²SCAN", "starting_structure": "a calculated one from the Open Quantum Materials Database"}, "ground_state": {"method": "r²SCAN", "program": "dft", "energy_above_hull_meV_per_atom": 0, "magnetic_order": "none"}, "notes_on_the_results": {"notes": ["The plasma frequency is 4.48 eV in the ab plane and 4.47 along c, with a root mean square of 4.47. On their own k-mesh, these sums have 0.31 states per eV and atom at the Fermi level."]}, "run_times": {"this_property": ["r²SCAN single point with band energies, 2 runs (8 atoms, 392 k-points): 15 s (bands at 75 k-points) and 18 s (bands at 168 k-points) on 4 vCPUs (AMD EPYC).", "r²SCAN single point with band energies (8 atoms, 392 k-points, bands at 320 k-points): 15 s on 16 vCPUs (AMD EPYC).", "BoltzTraP2, band interpolation and Boltzmann transport, 2 runs (8 atoms, 6 bands): 7 s (75 irreducible k-points) and 8 s (168 irreducible k-points) on 4 vCPUs (AMD EPYC).", "Together these used 7.2 vCPU-minutes."]}}